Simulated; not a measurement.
{"formula": "MnFe2O4", "space_group": "Fd-3m", "property": "relaxed structure and ground state", "method": {"name": "r²SCAN+D4", "program": "dft", "in_general": "The crystal is relaxed with density functional theory in a plane-wave PAW code, using r²SCAN+D4, with spin. That is r²SCAN, a meta-GGA functional, with the D4 correction for dispersion forces. DFT starts from a learned potential's guess (PET-MAD or PET-OMat) where that lies near the starting structure, and from the starting structure too where the guess goes far. A few collinear magnetic orders are tried wherever a moment survives, and the relaxation keeps the starting symmetry unless such an order lowers it. All this is at 0 K, for perfectly ordered crystals, without zero-point energy, spin–orbit coupling or a Hubbard U. D4 adds an attraction between pairs of atoms, whose strength goes by their elements, their numbers of neighbours and their estimated charges, and a term for triples. For many elements the pairs' strength can change abruptly with the number of neighbours, which put steps of up to 40 meV per atom in the energies of their measured crystals as we scaled the cells. Such steps turned up with Be, Na, Mg, K, Ca, Cr, Mn, Fe, Co, Ni, Rb, Sr, Tc, Ru, Pd, In, Sn, Cs, Ba, Eu, Re, Os, Tl and Pb, though seldom with some of them. Smaller ones, of up to about 7 meV per atom, also turned up with some of the other elements, most often Mo and W.", "caveats": ["The ground state's runs didn't search the filling of the open d or f shell, so a state of lower energy, perhaps with a gap, may have been missed.", "It is calculated as a normal spinel, with all the Mn on the tetrahedral sites. Real samples are partly inverted."]}, "notes": ["The dispersion term of r²SCAN+D4 can change abruptly with an atom's number of neighbours. As we scaled measured crystals' cells, this put steps of up to 36 meV per atom in the energies of some with Mn, and of up to 39 meV per atom in the energies of some with Fe. We didn't check this crystal or its elements' references for such a step. One could make its cell and energy wrong."], "values": {"volume_Å3_per_atom": 10.8, "density_g_per_cm3": 5.07, "formation_energy_eV_per_atom": -1.846, "band_gap_eV": 0.0, "magnetic_order": "ferrimagnetic", "net_spin_moment_μB_per_formula_unit": 5.0, "largest_atomic_spin_moment_μB": 3.86}, "structure": {"origin_choice": 2, "cell": {"a": 8.456}, "sites": [["Mn", "8a", 0.125, 0.125, 0.125], ["Fe", "16d", 0.5, 0.5, 0.5], ["O", "32e", 0.2589, 0.2589, 0.2589]], "relaxed_in": "r²SCAN+D4", "starting_structure": "a measured one from the Crystallography Open Database", "before_relaxation": {"space_group": "Fd-3m", "origin_choice": 2, "cell": {"a": 8.498}, "sites": [["Mn", "8a", 0.125, 0.125, 0.125], ["Fe", "16d", 0.5, 0.5, 0.5], ["O", "32e", 0.2639, 0.2639, 0.2639]]}}, "measured": ["The calculation began from the structure of COD 1528316 (Antic et al., The Journal of Physical Chemistry B, 2004)."], "notes_on_the_results": {"notes": ["Relaxed MnFe₂O₄: space group Fd-3m, 14 atoms in the primitive cell, 10.80 Å³ per atom, 5.07 g/cm³", "Neighbours: Mn has 4 O at 1.96 Å [MnO₄ tetrahedron]. Fe has 6 O at 2.04 Å [FeO₆ octahedron, angles 86 to 94°]. O has 1 Mn at 1.96 Å and 3 Fe at 2.04 Å. The shortest Fe–Fe distance is 2.99 Å, Mn–Fe 3.51 Å and Mn–Mn 3.66 Å.", "Formation energy: −1.846 eV per atom, from antiferromagnetic δ-Mn (space group Im-3m, not its usual form), ferromagnetic bcc Fe (space group Im-3m) and O₂ molecules.", "Magnetism: ferrimagnetic, with a net moment of 5.00 μB per formula unit (μ₀M = 0.771 T). Spins are parallel out to 2.99 Å, and opposed in all of the Fe–Mn pairs at 3.51 Å and in none of the Mn–Mn pairs at 3.66 Å. The moments within atomic spheres, whose radii are about 0.4 of each atom's shortest bond and so grow with it, are Mn −3.67, Fe 3.86, O 0.26 μB.", "This is the lowest state found from ten collinear starts. On the structure relaxed from parallel spins, rougher runs with fewer k-points give the states these energies in meV per Mn or Fe atom, by the share of pairs that are opposed: this order (none of Fe–Fe at 3.02 Å, all of Fe–Mn at 3.55 Å and none of Mn–Mn at 3.70 Å), −250; half of Fe–Fe at 3.02 Å, 3/4 of Fe–Mn at 3.55 Å and none of Mn–Mn at 3.70 Å, −205; 2/3 of Fe–Fe at 3.02 Å, half of Fe–Mn at 3.55 Å and half of Mn–Mn at 3.70 Å, −165; parallel, 0. With each relaxed and with the full k-points, this state lies 296 meV per Mn or Fe atom below parallel spins. The list leaves out further states, from −161 up.", "Band gap (r²SCAN+D4): none, or under 0.05 eV, as the valence and conduction bands touch or nearly do. The density of states at the Fermi level, averaged over about 0.1 eV, is 0.03 per eV per atom. Its spin polarisation is 100%, in favour of the minority spin. It is a half-metal: the majority spin has a gap of 3.91 eV, with the Fermi level 0.87 eV above the gap's lower edge."]}, "run_times": {"this_calculation": ["r²SCAN+D4 single point, 12 runs (14 atoms, spin-polarised): from 8 s (5×5×5 k-mesh, light settings) to 43 s (8×8×8 k-mesh) on 4 vCPUs, summing to 4.1 min.", "r²SCAN+D4 single point, 2 runs (28 atoms, 64 k-points, spin-polarised, light settings): 17 to 88 s each on 16 vCPUs (Intel Xeon).", "r²SCAN+D4 relaxation, 3 runs (14 atoms, spin-polarised): from 14 s (7×7×7 k-mesh, 2 steps) to 4.0 min (5×5×5 k-mesh, 10 steps) on 16 vCPUs (Intel Xeon), summing to 5.3 min.", "r²SCAN+D4 single point with band energies, 3 runs (14 atoms, 9×9×9 k-mesh, spin-polarised): from 24 s (bands at 177 k-points) to 85 s (bands at 8 k-points) on 16 vCPUs (Intel Xeon), summing to 2.4 min.", "Together these used 2.8 vCPU-hours."]}}